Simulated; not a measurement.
{"material": "bilayer Sr₂CuO₂Br₂", "family": "bilayers of layered halides, oxides and other crystals", "design": {"layer": "Sr2CuO2Br2"}, "joint": "bilayer Sr₂CuO₂Br₂", "method": "Two layers in vacuum, at 0 K, with their atoms and lattice relaxed in r²SCAN+rVV10 (PAW, 500 eV, and 700 eV for the lattice). They are also pressed up to 1.2 Å closer and relaxed again, and the lower minimum is kept. Stiffnesses are those between the layers' centres of mass, with each plane of atoms free to move as a whole, and that for shear is the mean of two directions. The parted layers keep the joint's lattice. Where a crystal has two unlike gaps that alternate, only one is calculated. Band gaps are found on a k-mesh, where any spin–orbit shift is r²SCAN's, and any shift to HSE06 is interpolated from a mesh that may be coarser. Energies and forces have no spin–orbit coupling or dipole correction. No other stacking, magnetic order or charge-density wave is sought.", "check_against_measurements": {"summary": "The gap was compared with those of 43 bulk crystals (Crystallography Open Database), 36 of them with halogens outermost. On the 40 that gave a value it was 0.02 Å too wide on average, and 0.11 Å off in a change between two of them, against 1.0 Å for predicting none. Only three had gaps under 2 Å, which came out about 0.16 Å too narrow, and without them the error is 0.09 Å against 0.46. All but one had at most 8 atoms in a layer's cell, as only half of the list does. The comparison leaves out hydroxides, which are unchecked, and five layers with pnictogens outermost that had been compared earlier, one of which was 1.1 Å wider than its bulk crystal. The stiffnesses were compared with 13 crystals' each, nearly all from a bulk crystal's elastic constants or vibrations, which needn't be a bilayer's. A change in the shear stiffness was off by a factor of 2.3, against 2.7 for predicting none, and one in the normal stiffness by a factor of 2.6, which is no better than predicting none. Without that same pnictogen the factors are 1.5 and 1.9. The work of separation is unchecked.", "properties": {"gap between the layers": {"bar": "met", "least_change_taken_as_resolved": "0.35 Å"}}, "failed": {"normal stiffness": "an error in a change of 0.96 in the logarithm, against a bar of 0.25 and 0.88 for predicting no change"}}, "caution": "Some of these results are doubtful; see the notes after them.", "start": "The layers began as they lie in a library's structure of the crystal, in space group 139, which a learned potential had relaxed. Their gap began at 3.11 Å. Once relaxed, they were pressed 0.8 Å closer and relaxed again, which led to the same energy, within 0.002 J/m².", "spins": "The spins began parallel. In one layer as it began, they lower the cell's energy by 0.01 eV. The cell's moment is 0.07 μB.", "k_mesh": [14, 14], "values": {"normal_stiffness_GPa_per_nm": 37.1, "breathing_mode_per_cm": 21.2, "breathing_mode_share_of_rigid_motion": 0.99, "shear_stiffness_GPa_per_nm": 36.0, "shear_modes_per_cm": [20.8, 20.8], "gap_between_outermost_nuclei_angstrom": 2.538, "nearest_atoms": "Br–Br", "nearest_distance_angstrom": 3.77, "work_of_separation_J_per_m2": 0.309, "rigid_pull_angstrom_and_J_per_m2": [[-0.3565, 0.0451], [-0.1765, 0.0093], [0.0035, 0.0], [0.1835, 0.0073], [0.3635, 0.0246], [0.5435, 0.0474], [0.7235, 0.0726], [0.9035, 0.0981], [1.0835, 0.1225]], "one_layer_as_it_lies_in_the_joint": {"method": "r²SCAN+rVV10 without spin–orbit coupling", "band_gap_eV": 0}, "bilayer": {"method": "r²SCAN+rVV10 without spin–orbit coupling", "band_gap_eV": 0}}, "structure_before_relaxing": {"lattice_angstrom": [[3.994, 0.0, 0.0], [0.0, 3.994, 0.0], [0.0, 0.0, 30.24]], "symbols": ["Sr", "Br", "Cu", "O", "O", "Sr", "Br", "Sr", "Br", "Cu", "O", "O", "Sr", "Br"], "positions_angstrom": [[0.0, 0.0, 12.089], [1.997, 1.997, 13.566], [1.997, 1.997, 10.387], [0.0, 1.997, 10.387], [1.997, 0.0, 10.387], [0.0, 0.0, 8.685], [1.997, 1.997, 7.208], [1.997, 1.997, 21.555], [0.0, 0.0, 23.032], [0.0, 0.0, 19.853], [1.997, 0.0, 19.853], [0.0, 1.997, 19.853], [1.997, 1.997, 18.151], [0.0, 0.0, 16.674]], "layer": [0, 0, 0, 0, 0, 0, 0, 1, 1, 1, 1, 1, 1, 1]}, "structure": {"lattice_angstrom": [[3.9492, 0.0, 0.0], [0.0, 3.9492, 0.0], [0.0, 0.0, 29.16]], "symbols": ["Sr", "Br", "Cu", "O", "O", "Sr", "Br", "Sr", "Br", "Cu", "O", "O", "Sr", "Br"], "positions_angstrom": [[0.0, 0.0, 11.894], [1.975, 1.975, 13.309], [1.975, 1.975, 10.214], [0.0, 1.975, 10.218], [1.975, 0.0, 10.218], [0.0, 0.0, 8.545], [1.975, 1.975, 7.088], [1.975, 1.975, 20.611], [0.0, 0.0, 22.069], [0.0, 0.0, 18.942], [1.975, 0.0, 18.939], [0.0, 1.975, 18.939], [1.975, 1.975, 17.263], [0.0, 0.0, 15.847]], "layer": [0, 0, 0, 0, 0, 0, 0, 1, 1, 1, 1, 1, 1, 1]}, "notes_on_the_results": {"warnings": ["The lack of a band gap may be false. Many crystals with a partly filled d shell owe theirs to opposed spins, ordered orbitals or a distortion, and none of those was sought."]}, "run_times": ["r²SCAN+rVV10 single points, 80 runs (7 to 14 atoms): 5 to 569 s each on 16 vCPUs (AMD EPYC, Intel Xeon).", "r²SCAN+rVV10 relaxation of the lattice in the DFT code, 2 runs (14 atoms): 275 to 309 s each on 16 vCPUs (AMD EPYC).", "r²SCAN+rVV10 relaxation, 3 runs (7 to 14 atoms): 21 to 79 s each on 16 vCPUs (AMD EPYC).", "r²SCAN+rVV10 single points, 26 runs (14 atoms): 18 to 60 s each on 16 vCPUs (AMD EPYC, Intel Xeon).", "a step, with no result, 3 runs: 147 to 185 s each on 16 vCPUs (AMD EPYC).", "r²SCAN+rVV10 relaxation of the lattice in the DFT code, 2 runs (14 atoms): 685 to 1,227 s each on 16 vCPUs (AMD EPYC, Intel Xeon).", "r²SCAN+rVV10 relaxation, 3 runs (7 to 14 atoms): 53 to 221 s each on 16 vCPUs (AMD EPYC).", "r²SCAN+rVV10 band edges, 2 runs (7 to 14 atoms): 58 to 195 s each on 16 vCPUs (AMD EPYC)."]}